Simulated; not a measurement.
{"formula": "NaRa4Sb3O12", "space_group": "Im-3m", "property": "Mössbauer parameters", "of": {"nucleus": "121Sb"}, "method": {"name": "r²SCAN", "program": "dft", "known_error": "In our tests its isomer shifts missed 16 measured ones by 0.5 mm/s on average, and its quadrupole couplings missed 83 measured ones of various elements, three of them Sb's, by 10% in the median."}, "notes": ["The parameters are for atoms at rest. Velocities are for the γ ray of 37.13 keV. The coupling is eQVzz, for the ground level's tabulated quadrupole moment Q of −543 mb (Stone, IAEA, INDC(NDS)-0833, 2021).", "The isomer shift is against InSb, from the density at the nucleus by a straight line that is fitted to the measured shifts of 16 sites. In our tests that line put InSb itself at +0.47 mm/s, and not at zero. How well it ranks similar crystals hasn't been tested.", "Spin–orbit coupling is left out, which can move the gradients at and beside Sb. In our tests it moved some heavy elements' by next to nothing, and Bi's in Bi₂Se₃ by over half.", "The remaining notes are on the crystal's structure and ground state.", "Nearly all the compounds of Ra from which the hull is built are copies of like elements' compounds, so a missing competing phase is likelier than usual.", "The gap in r²SCAN is typically 20 to 30% too narrow, by our tests."], "structure": {"cell": {"a": 8.422}, "sites": [["Na", "2a", 0, 0, 0], ["Ra", "8c", 0.25, 0.25, 0.25], ["Sb", "6b", 0, 0.5, 0.5], ["O", "12d", 0.25, 0, 0.5], ["O", "12e", 0.2752, 0, 0]], "relaxed_in": "r²SCAN", "starting_structure": "a guess, made by putting other elements into another crystal's structure, with its cell estimated from like compounds, by learned potentials and a fit to DFT's volumes"}, "values": {"sites": {"Sb": {"isomer_shift_mm_per_s": 6.59, "quadrupole_coupling_mm_per_s": 14.59, "Vzz_1e21_V_per_m2": -33.3, "asymmetry": 0, "Vzz_axis": "along ⟨100⟩ (towards a neighbouring O)"}}}, "ground_state": {"method": "r²SCAN", "program": "dft", "energy_above_hull_meV_per_atom": 0, "magnetic_order": "none"}, "notes_on_the_results": {"notes": ["By Löwdin's projections, Sb's valence shell holds 0.97 s and 1.77 p electrons, of which the p orbital along the axis of Vzz holds 0.60 electrons, and the two across it 0.59 each on average. These counts move charge from anions to cations, so they compare only between sites with like neighbours, and to about 0.03 electron. In our tests an imbalance of under 0.2 electron followed the gradient poorly. In a few test crystals an s electron was worth about −19 mm/s of shift, and a p electron +1."]}, "run_times": {"this_property": ["r²SCAN single point with electric field gradients (20 atoms, 5×5×5 k-mesh): 15 s on 4 vCPUs (Intel Xeon).", "r²SCAN single point (20 atoms, 5×5×5 k-mesh): 24 s on 4 vCPUs (Intel Xeon).", "Together these used 2.6 vCPU-minutes."]}}